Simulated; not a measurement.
{"formula": "CaIn2ZrO6", "space_group": "R3", "property": "spin–orbit splittings at the band edges", "method": {"name": "r²SCAN with spin–orbit coupling", "program": "dft", "known_error": "In our tests on 11 semiconductors with no atom heavier than tellurium, r²SCAN's split-off energies were typically 5% under the measured ones (in Carrier and Wei, arXiv:cond-mat/0403409), while its gaps are usually too narrow, and its spin splittings have had only one test against measurement (Sakano et al., arXiv:1205.3005)."}, "notes": ["The bands, and so the gap, were made self-consistent with spin–orbit coupling, with no atom moved.", "Coordinates of k are in the reciprocal axes of the conventional cell.", "The remaining notes are on the crystal's structure and ground state.", "The gap in r²SCAN is typically 20 to 30% too narrow, by our tests."], "values": {"r²SCAN_gap_without_the_coupling_eV": 3.35, "r²SCAN_gap_with_the_coupling_eV": 3.35, "valence_top_at": "near k = (0, 0, 0.5)", "conduction_bottom_at": "Γ", "valence_spin_splitting_meV": 9, "conduction_spin_splitting_meV": 0, "conduction_spin_splitting_coefficient_α_eV_Å": "under 0.05"}, "structure": {"cell": {"a": 5.564, "c": 14.743}, "sites": [["Ca", "3a", 0, 0, 0], ["In", "3a", 0, 0, 0.2178], ["In", "3a", 0, 0, 0.7195], ["Zr", "3a", 0, 0, 0.5087], ["O", "9b", 0.0051, 0.3155, 0.1171], ["O", "9b", 0.0658, 0.6928, 0.2772]], "relaxed_in": "r²SCAN", "starting_structure": "a calculated one from the Alexandria database"}, "ground_state": {"method": "r²SCAN", "program": "dft", "energy_above_hull_meV_per_atom": 62, "magnetic_order": "none"}, "notes_on_the_results": {"notes": ["Without the coupling, neither edge is a threefold level that lies clear of the other bands, so no split-off energy is given.", "Spins at the valence edge: the band's two branches lie 8.9 meV apart. The edge is a valley away from the k-points at which time reversal makes them meet, so it has no linear coefficient.", "Spins at the conduction edge: the band's two branches lie within 1 meV of each other. Near Γ they have no splitting that is linear in k, or one with a coefficient under 0.05 eV Å. The fit gives about 0.020, which is too small to be resolved here."]}, "run_times": {"this_property": ["r²SCAN+SOC single point with band energies (10 atoms, 4×4×4 k-mesh, with a search for the band edges over many further k-points): 18 s on 16 vCPUs (AMD EPYC)."]}}